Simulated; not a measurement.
{"material": "amorphous La₀.₇Y₀.₃O₁.₂₉N₀.₁₄ on SiGe₃", "family": "amorphous insulators on silicon, germanium and other cubic channels", "design": {"channel": "SiGe3", "host": "La", "guest": "Y", "share": 0.3, "nitrogen": 0.1}, "what": "one cell of amorphous La₀.₇Y₀.₃O₁.₂₉N₀.₁₄", "formula": "La28Y12N6O51", "method": "Quenched from the melt with the learned potential PET-MAD, which also gave the vibrations, and relaxed with its cell in r²SCAN (our DFT code). The gap with vibrations is from one snapshot, so its difference from the gap at rest is noisy. A gap is at Γ. It passes over one filled level for every 20 anions, and up to as many empty ones that are spread over fewer than ten atoms. The optical permittivity is from r²SCAN in VASP.", "check_against_measurements": {"summary": "This method failed its check, against internal photoemission from one group on 12 channels and photoemission from seven groups on silicon. Between channels, a change in the insulator's conduction edge over the channel's valence edge was 0.68 eV off (root mean square), where 0.5 was allowed and predicting no change gives 0.70. A change of insulator was 0.69 eV off for electrons, against 0.64, and 0.87 for holes, against 0.92. Without silica, both were about twice as far off as predicting no change. Against internal photoemission, the conduction edges of insulators other than silica lay 0.5 eV too low on silicon, on average, and 0.5 eV too high on germanium. Barriers for holes were 0.7 eV too high on average, and Al₂O₃'s and HfO₂'s on silicon 0.9 to 2.3 eV too high. Nine of the alloy channels weren't compared, SiGe among them. The channel's gap, which the barrier for electrons subtracts, is unchecked, as are the density, the permittivity and the bonds.", "properties": {}}, "caveats": ["By our own rule, a cell is partly crystallised if its cations' strongest Bragg peak is over half a perfect crystal's. Glassy ones have 0.15 to 0.4 of it, and some lie between.", "The hybrid's gaps of these glasses can miss those of real films by about 2 eV either way. Silica's is 9.9 eV against a measured 8.9 (Afanas'ev and Stesmans, 2000)."], "quench_ps": 14.4, "partly_crystallised": false, "density_g_cm3": 5.697, "optical_permittivity_zz": 4.413, "gap_ev": {"r2scan": 2.699, "hse06": 3.447, "dielectric_dependent_pbe0": 4.003, "dielectric_dependent_pbe0_with_vibrations": 3.761}, "cations": {"La": {"anions_around": 6.036, "median_bond_angstrom": 2.467}, "Y": {"anions_around": 6.0, "median_bond_angstrom": 2.295}}, "largest_force_left_ev_angstrom": 0.057, "structure_from_learned_potential": {"lattice_angstrom": [[11.939, 0.0, 0.0], [0.0, 11.939, 0.0], [0.0, 0.0, 11.939]], "sites_fractional": [["O", 0.4487, 0.2808, 0.9974], ["La", 0.5298, 0.6183, 0.5876], ["La", 0.9644, 0.0734, 0.2707], ["La", 0.299, 0.7374, 0.1093], ["O", 0.3829, 0.0127, 0.4291], ["O", 0.3329, 0.2367, 0.7262], ["O", 0.6345, 0.379, 0.206], ["La", 0.8478, 0.1174, 0.8222], ["O", 0.3427, 0.4171, 0.2651], ["La", 0.2729, 0.6443, 0.8202], ["O", 0.6875, 0.7665, 0.2263], ["Y", 0.0553, 0.3963, 0.8289], ["La", 0.5486, 0.9105, 0.0379], ["O", 0.6953, 0.5884, 0.7389], ["O", 0.438, 0.0181, 0.6852], ["O", 0.7065, 0.992, 0.678], ["O", 0.4055, 0.5007, 0.4954], ["Y", 0.5226, 0.7728, 0.3191], ["O", 0.3431, 0.2802, 0.4614], ["O", 0.5848, 0.2557, 0.628], ["O", 0.8594, 0.2122, 0.6374], ["La", 0.822, 0.8332, 0.0731], ["O", 0.4249, 0.7611, 0.4797], ["La", 0.9876, 0.3745, 0.5486], ["O", 0.4343, 0.8992, 0.2099], ["La", 0.5437, 0.9058, 0.5726], ["La", 0.0574, 0.7887, 0.3134], ["N", 0.8621, 0.0272, 0.4372], ["O", 0.1798, 0.874, 0.1771], ["Y", 0.3606, 0.9244, 0.8282], ["O", 0.0115, 0.0301, 0.7426], ["O", 0.2044, 0.0609, 0.6163], ["Y", 0.2636, 0.0031, 0.2692], ["N", 0.7948, 0.4225, 0.4981], ["La", 0.0151, 0.08, 0.5513], ["La", 0.6481, 0.5708, 0.1732], ["Y", 0.5277, 0.0677, 0.2896], ["O", 0.1435, 0.5282, 0.7222], ["N", 0.1813, 0.797, 0.7138], ["La", 0.2548, 0.8748, 0.5407], ["O", 0.6233, 0.2087, 0.3686], ["O", 0.9295, 0.7379, 0.7726], ["O", 0.2412, 0.5739, 0.0], ["La", 0.5094, 0.1857, 0.799], ["La", 0.047, 0.6746, 0.6242], ["La", 0.2776, 0.5825, 0.3722], ["La", 0.1958, 0.2926, 0.3282], ["O", 0.6063, 0.5755, 0.3756], ["O", 0.6151, 0.9395, 0.3917], ["La", 0.7174, 0.1316, 0.5307], ["O", 0.9019, 0.8908, 0.2396], ["O", 0.1226, 0.3887, 0.1686], ["O", 0.1077, 0.2954, 0.6783], ["O", 0.2056, 0.2756, 0.9588], ["O", 0.9078, 0.4513, 0.7435], ["La", 0.2936, 0.4101, 0.6316], ["La", 0.8442, 0.5763, 0.8945], ["Y", 0.0405, 0.2607, 0.0631], ["N", 0.4185, 0.5431, 0.7412], ["O", 0.0003, 0.2213, 0.8848], ["O", 0.9164, 0.7239, 0.4474], ["O", 0.2149, 0.0154, 0.9], ["O", 0.6271, 0.0682, 0.1337], ["La", 0.5007, 0.3757, 0.3764], ["Y", 0.325, 0.1383, 0.0255], ["La", 0.6296, 0.2466, 0.0559], ["Y", 0.1634, 0.1546, 0.7859], ["O", 0.6779, 0.5316, 0.9875], ["O", 0.1266, 0.9673, 0.3977], ["O", 0.1422, 0.634, 0.2298], ["O", 0.6884, 0.7844, 0.9279], ["N", 0.4583, 0.041, 0.9337], ["O", 0.9751, 0.4435, 0.9903], ["O", 0.6935, 0.7547, 0.5263], ["O", 0.0143, 0.2344, 0.4104], ["O", 0.6935, 0.2433, 0.8683], ["La", 0.0538, 0.8859, 0.856], ["La", 0.7467, 0.8048, 0.7306], ["La", 0.7958, 0.3279, 0.3075], ["Y", 0.7862, 0.8642, 0.3888], ["O", 0.4382, 0.6472, 0.2132], ["O", 0.3726, 0.1415, 0.2053], ["O", 0.8848, 0.2244, 0.1661], ["O", 0.165, 0.7218, 0.469], ["N", 0.4043, 0.7809, 0.9438], ["O", 0.5398, 0.778, 0.7176], ["La", 0.7262, 0.3869, 0.6875], ["La", 0.5489, 0.6403, 0.8738], ["O", 0.8888, 0.9571, 0.9385], ["La", 0.3058, 0.4145, 0.0711], ["Y", 0.3579, 0.1374, 0.5662], ["Y", 0.0058, 0.5378, 0.1478], ["Y", 0.7811, 0.5947, 0.4297], ["O", 0.1553, 0.4496, 0.4599], ["O", 0.8438, 0.5187, 0.2585], ["O", 0.928, 0.6781, 0.0496], ["O", 0.137, 0.139, 0.1844]]}, "structure_after_r2scan": {"lattice_angstrom": [[11.747, -0.089, 0.28], [-0.089, 12.136, -0.3], [0.28, -0.3, 11.989]], "sites_fractional": [["O", 0.4342, 0.2669, 0.0022], ["La", 0.5186, 0.6295, 0.5932], ["La", 0.9864, 0.0758, 0.2709], ["La", 0.3065, 0.726, 0.1228], ["O", 0.4098, 0.02, 0.4367], ["O", 0.3319, 0.2499, 0.7327], ["O", 0.6396, 0.3709, 0.1925], ["La", 0.8362, 0.1222, 0.8119], ["O", 0.3461, 0.4228, 0.256], ["La", 0.2394, 0.6458, 0.8354], ["O", 0.7138, 0.7597, 0.2423], ["Y", 0.0269, 0.3924, 0.8135], ["La", 0.5326, 0.9013, 0.0492], ["O", 0.6704, 0.5862, 0.7268], ["O", 0.4254, 0.015, 0.6875], ["O", 0.7062, 0.0006, 0.6794], ["O", 0.4059, 0.4992, 0.4984], ["Y", 0.5425, 0.7505, 0.3247], ["O", 0.3388, 0.2768, 0.4526], ["O", 0.5673, 0.2348, 0.6227], ["O", 0.8525, 0.2249, 0.6374], ["La", 0.8146, 0.8456, 0.0835], ["O", 0.4195, 0.7567, 0.4792], ["La", 0.9773, 0.3817, 0.5464], ["O", 0.4515, 0.8844, 0.2355], ["La", 0.5494, 0.9088, 0.5757], ["La", 0.0693, 0.8016, 0.3236], ["N", 0.8869, 0.0283, 0.4388], ["O", 0.2045, 0.8769, 0.1902], ["Y", 0.3636, 0.9129, 0.83], ["O", 0.0124, 0.0355, 0.7352], ["O", 0.2172, 0.0746, 0.6163], ["Y", 0.2933, 0.0041, 0.2832], ["N", 0.7865, 0.4306, 0.4922], ["La", 0.0337, 0.0984, 0.5518], ["La", 0.667, 0.5592, 0.1555], ["Y", 0.5569, 0.0503, 0.2975], ["O", 0.1208, 0.5263, 0.7213], ["N", 0.1758, 0.7989, 0.7178], ["La", 0.2605, 0.8879, 0.5522], ["O", 0.6391, 0.2091, 0.3548], ["O", 0.9164, 0.7402, 0.7645], ["O", 0.2042, 0.5703, 0.0159], ["La", 0.5025, 0.1759, 0.8092], ["La", 0.0412, 0.6762, 0.618], ["La", 0.2757, 0.5886, 0.3871], ["La", 0.1941, 0.3052, 0.3252], ["O", 0.6004, 0.5657, 0.3587], ["O", 0.6477, 0.9607, 0.4143], ["La", 0.7286, 0.1322, 0.5204], ["O", 0.9198, 0.8951, 0.234], ["O", 0.1162, 0.3946, 0.1655], ["O", 0.1005, 0.2899, 0.6685], ["O", 0.2005, 0.2603, 0.972], ["O", 0.8819, 0.4507, 0.7395], ["La", 0.2851, 0.413, 0.6346], ["La", 0.834, 0.5897, 0.8855], ["Y", 0.0252, 0.2799, 0.0513], ["N", 0.392, 0.5538, 0.749], ["O", 0.994, 0.2252, 0.8782], ["O", 0.9158, 0.725, 0.4494], ["O", 0.2113, 0.0194, 0.895], ["O", 0.6602, 0.0209, 0.1368], ["La", 0.5028, 0.3783, 0.3637], ["Y", 0.3095, 0.1246, 0.0371], ["La", 0.6012, 0.2076, 0.0763], ["Y", 0.169, 0.1603, 0.7881], ["O", 0.6685, 0.5287, 0.9663], ["O", 0.1479, 0.9714, 0.4089], ["O", 0.1495, 0.6426, 0.2419], ["O", 0.6788, 0.7728, 0.9461], ["N", 0.457, 0.0296, 0.9417], ["O", 0.969, 0.4433, 0.9853], ["O", 0.6712, 0.7502, 0.4936], ["O", 0.0115, 0.2471, 0.4042], ["O", 0.6759, 0.2137, 0.8944], ["La", 0.0475, 0.8974, 0.8448], ["La", 0.7409, 0.8344, 0.7685], ["La", 0.8027, 0.331, 0.2948], ["Y", 0.8021, 0.8646, 0.3915], ["O", 0.481, 0.6514, 0.1751], ["O", 0.4247, 0.1131, 0.1871], ["O", 0.9002, 0.2096, 0.1686], ["O", 0.1664, 0.7333, 0.4736], ["N", 0.3758, 0.7677, 0.9435], ["O", 0.533, 0.7939, 0.7303], ["La", 0.7044, 0.3964, 0.6709], ["La", 0.5321, 0.6363, 0.8766], ["O", 0.8505, 0.9449, 0.9021], ["La", 0.3002, 0.4107, 0.0615], ["Y", 0.3818, 0.1533, 0.568], ["Y", 0.0256, 0.5543, 0.1268], ["Y", 0.7778, 0.5984, 0.4154], ["O", 0.1517, 0.4653, 0.4694], ["O", 0.8506, 0.5176, 0.2493], ["O", 0.9166, 0.6814, 0.0435], ["O", 0.1817, 0.1364, 0.2042]]}, "run_times": ["r²SCAN and HSE06 on the channel's crystal in our DFT code (8 atoms): 227 s on 16 vCPUs (AMD EPYC).", "melt, quench and vibrations of the glass with PET-MAD, 6 runs (97 atoms): 717 to 2,381 s each on 4 vCPUs (AMD EPYC, Intel Xeon).", "r²SCAN relaxation of the glass in our DFT code, 6 runs (97 atoms): 294 to 892 s each on 16 vCPUs (AMD EPYC, Intel Xeon).", "levels of the glass in our DFT code, once with HSE06 and twice with dielectric-dependent PBE0, 6 runs (97 atoms): 298 to 905 s each on 16 vCPUs (AMD EPYC, Intel Xeon).", "melt and quench of the insulator on the channel with PET-MAD, 10 runs (215 atoms): 1,024 to 1,356 s each on 16 vCPUs (AMD EPYC).", "r²SCAN relaxation of the stack in our DFT code, 10 runs (215 atoms): 287 to 851 s each on 16 vCPUs (AMD EPYC, Intel Xeon)."]}